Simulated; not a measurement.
{"formula": "BaMnO3", "space_group": "P6_3/mmc", "property": "band gap and magnetic moments under pressure", "method": {"name": "r²SCAN+U (U = 1.7 eV on Mn), from cells of slightly less and more volume with the shape and atoms relaxed, at 0 K", "program": "dft", "known_error": "In our tests of r²SCAN on nine mostly stiff crystals without moments, the gap's dE/d ln V was on average 1.0 eV from the measured one and its dE/dP 7 meV per GPa, though a soft crystal's error per GPa can be many times that, and those tests say nothing of a magnet's slopes."}, "notes": ["The remaining notes are on the crystal's structure and ground state.", "In our tests on oxides, the gap in r²SCAN with a U missed measured ones by 0.5 eV on average, and was about as often too wide as too narrow.", "r²SCAN+U can choose the wrong magnetic order, or give one to a crystal that really has none."], "structure": {"cell": {"a": 5.647, "c": 9.227}, "sites": [["Ba", "2a", 0, 0, 0], ["Ba", "2c", "1/3", "2/3", 0.25], ["Mn", "4f", "1/3", "2/3", 0.6124], ["O", "6g", 0.5, 0, 0], ["O", "6h", 0.8118, 0.6236, 0.25]], "relaxed_in": "r²SCAN+U (U = 1.7 eV on Mn)", "starting_structure": "a calculated one from the Materials Project"}, "values": {"gap_slope_with_pressure_meV_per_GPa": 24.8, "gap_slope_with_log_volume_eV": -3.27, "least_direct_gap_slope_with_log_volume_eV": -3.27, "log_moment_slope_with_log_volume": 0.45, "hydrostatic_bulk_modulus_GPa": 132}, "ground_state": {"method": "r²SCAN+U", "program": "dft", "energy_above_hull_meV_per_atom": 10, "band_gap_eV": 2.22, "magnetic_order": "antiferromagnetic"}, "notes_on_the_results": {"notes": ["With 2% less and more volume (steps of 0.02 in ln V), and the shape and atoms relaxed, in the same magnetic order, the pressure changes by +2.77 and −2.52 GPa, which is a bulk modulus of 132 GPa. Each 1% of volume changes a by 0.36% and c by 0.29%.", "The r²SCAN+U gap changes by +65 meV when squeezed and by −65 meV when stretched, so dE/d ln V is −3.27 eV and dE/dP is 24.8 meV per GPa.", "The gap stays direct, so the least direct gap has nearly the same slope.", "The integral of the spin density's size, which is 0.64 μB per atom, changes by −0.88% when squeezed and by +0.90% when stretched, so d ln m/d ln V is 0.45.", "The remaining notes are on the crystal's structure and ground state.", "The crystal lies 10 meV per atom above another structure of this formula, a measured one (COD 4002228) in space group P6_3/mmc too but with its atoms arranged differently."]}, "run_times": {"this_property": ["r²SCAN+U relaxation in a fixed cell, 5 runs (20 atoms, 196 k-points, spin-polarised): from 16 s (1 step) to 33 s (4 steps) on 16 vCPUs (AMD EPYC), summing to 2.3 min.", "r²SCAN+U single point with band energies, 3 runs (20 atoms, 196 k-points, bands at 30 k-points, spin-polarised): 26 to 28 s each on 16 vCPUs (AMD EPYC), summing to 81 s.", "Together these used 58 vCPU-minutes."]}}